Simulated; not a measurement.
{"formula": "SiC", "space_group": "F-43m", "property": "a dopant's or impurity's charge states, levels and formation energy", "of": {"defect": "Co on Si's site"}, "series": ["Guests on Si's site in SiC (F-43m)", "Co on Si's site in different crystals"], "results": {"r²SCAN": {"method": {"name": "r²SCAN supercell at one k-point, searched from several starting structures in PBEsol, corrected for its size, and set against HSE06's band edges, with the energies of the states that are stable or nearly so from a larger supercell of 144 atoms", "program": "VASP 6.6.1 for the supercells and the alignment of the band edges, and our DFT code for the host's permittivities, gap in HSE06 and competing phases, with our own scripts for the search, the relaxations and the size correction", "known_error": "As it's run here, against 45 measured levels of 3d metals on a site (19 in Si or Ge), this method was 0.21 eV off on average, or 17% of the gap (101% at worst), and mostly too high, where guessing mid-gap is 24% off. Any that it didn't find in the gap (8) count as at its edge. That missed our pass mark, since it often mistook the change from one guest to another. As it's run here, 30 levels of 3d metals were 0.19 eV from measured ones on average, or 22% of their mean depth, and mostly too high. Any that it didn't find in the gap (1) count as at its edge. The tests of the method as it's run here weren't blind: the calculation, and our rules for which values count, were refined after results on those cases had been seen, though nothing was fitted to them. With earlier builds and no larger supercell, a blind test passed our mark on 28 levels of Ti to Cu, nearly all in tetrahedral semiconductors, whose depths were 0.18 eV from measured ones on average (21% of the mean depth), though both in gaps of over 3.5 eV were 0.8 eV too high. Formation energies were checked only for 8 interstitial 3d metals in Si, and were 0.43 eV (16%) from measured ones on average, and mostly too low.", "formation_energies": "They are VASP's, all lowered by 0.02 eV, which is our DFT code's difference from it on single points at a charge of +1, each with its own elements. That is because VASP's PAW files here are lighter."}, "values": {"host_band_gap_in_HSE06_eV": 2.23, "stable_charges": [1, 0, -1], "transition_levels": [{"charges": "+1/0", "above_valence_band_eV": 1.41, "below_conduction_band_eV": 0.81}, {"charges": "0/-1", "above_valence_band_eV": 1.83, "below_conduction_band_eV": 0.39}], "formation_energy_with_fermi_level_at_valence_band_top_eV": {"+1": 2.4, "0": 3.81, "-1": 5.64, "-2": 7.94}, "formation_energy_with_fermi_level_in_mid_gap_eV": 3.51, "growth_for_these_energies": {"favours_the_defect": "most", "chemical_potentials_from_elements_at_0_K_eV": {"Co": -0.4, "Si": -0.59}, "in_equilibrium_with": ["elemental C", "solid CoSi from the Materials Project"]}, "unpaired_electrons": {"+1": 0, "0": 1, "-1": null}, "capture_of_a_carrier": {"charge_before": 0, "captures": "hole", "zero_phonon_line_eV": 1.41, "relaxation_energy_eV": 0.29, "mean_phonon_energy_meV": 79, "huang_rhys_factor": 3.6, "classical_barrier_to_nonradiative_capture_eV": 1.11, "emission_peak_if_radiative_eV": 1.13, "emission_width_at_300_K_eV": 0.37}}, "bader_charges": {"method": "Bader's partition of r²SCAN's density in our DFT code, on VASP's structures and spins, in units of e. They are usually much smaller than formal charges.", "by_the_cell's_charge": {"+1": {"guest": 0.85, "atom_that_it_replaces": 2.89, "nearest_neighbours": [{"element": "C", "count": 4, "mean_charge": -2.24, "in_the_perfect_crystal": -2.89}]}, "0": {"guest": 0.86, "atom_that_it_replaces": 2.89, "nearest_neighbours": [{"element": "C", "count": 4, "mean_charge": -2.4, "in_the_perfect_crystal": -2.89}]}, "−1": {"guest": 0.86, "atom_that_it_replaces": 2.89, "nearest_neighbours": [{"element": "C", "count": 4, "mean_charge": -2.55, "in_the_perfect_crystal": -2.89}]}}}, "second_code": {"method": "Our DFT code repeated the stable states in r²SCAN as single points on VASP's structures and spins, with its own PAW files and its own energies of the elements. It then searched each for a lower electronic state, with the spin free and the atoms held. The structures, the band edges, any change in a larger supercell and any hydrogen-like estimate are taken from the first calculation, so those aren't checked.", "levels_above_valence_band": {"(+1/0)": {"VASP_eV": 1.41, "dft_eV": 1.42, "difference_as_percent_of_the_gap": 0.2}, "(0/−1)": {"VASP_eV": 1.83, "dft_eV": 1.83, "difference_as_percent_of_the_gap": -0.3}}, "formation_energy_from_the_elements_in_mid_gap": {"VASP_eV": 3.72, "dft_eV": 3.7, "difference_as_percent": -0.6}, "search_by_charge": {"+1": "It found no state more than 0.05 eV lower.", "0": "It found no state more than 0.05 eV lower.", "−1": "It found no state more than 0.05 eV lower."}}, "g0w0": {"method": "Our DFT code ran G₀W₀ from r²SCAN, without spin–orbit coupling, on the host's own cell, with a k-mesh of 6×6×6, and on the defect's closed shells, with the supercell's 72 sites and one k-point. A closed shell's quasiparticle gives the level with the atoms held, and our own code corrects that for the cell's size, taking its charge as a point. VASP's energy of the relaxation that follows is added where an electron leaves, and subtracted where one arrives. A level that takes several electrons at once is the mean of its steps. These levels weren't converged in the cell's size or checked against measurements, and a d or f level can depend strongly on the functional from which G₀W₀ starts.", "host's_gap_eV": 2.59, "levels": {"(+1/0)": {"r²SCAN's_level_as_percent_of_HSE06's_gap": 63, "G₀W₀'s_level_above_its_valence_band_eV": 1.48, "as_percent_of_its_gap": 57, "steps": [{"from_charge": 1, "to_charge": 0, "G₀W₀'s_level_with_the_atoms_held_eV": 1.75, "r²SCAN's_relaxation_energy_eV": 0.36, "change_in_a_larger_supercell_eV": 0.1}]}}}}, "HSE06": {"method": {"name": "HSE06 supercell at one k-point, with the atoms relaxed from where r²SCAN left them after a search in PBEsol, and also from where the other hybrid did, and corrected for its size, with r²SCAN's changes of energy in a larger supercell of 144 atoms", "program": "Our DFT code, after the semilocal runs in VASP 6.6.1, with our own scripts for the search, the relaxations and the size correction", "known_error": "As it's run here, against 45 measured levels of 3d metals on a site (19 in Si or Ge), this method was 0.18 eV off on average, or 16% of the gap (101% at worst), where guessing mid-gap is 24% off. Any that it didn't find in the gap (7) count as at its edge. That missed our pass mark, since it often mistook the change from one guest to another. As it's run here, 30 levels of 3d metals were 0.18 eV from measured ones on average, or 21% of their mean depth. Any that it didn't find in the gap (5) count as at its edge. The tests of the method as it's run here weren't blind: the calculation, and our rules for which values count, were refined after results on those cases had been seen, though nothing was fitted to them."}, "values": {"host_band_gap_eV": 2.23, "stable_charges": [1, 0, -1, -2], "transition_levels": [{"charges": "+1/0", "above_valence_band_eV": 1.0, "below_conduction_band_eV": 1.23}, {"charges": "0/-1", "above_valence_band_eV": 1.28, "below_conduction_band_eV": 0.94}, {"charges": "-1/-2", "above_valence_band_eV": 1.94, "below_conduction_band_eV": 0.29}], "capture_of_a_carrier": {"charge_before": 1, "captures": "electron", "zero_phonon_line_eV": 1.23, "relaxation_energy_eV": 0.41, "mean_phonon_energy_meV": 85, "huang_rhys_factor": 4.8, "classical_barrier_to_nonradiative_capture_eV": 0.41, "emission_peak_if_radiative_eV": 0.82, "emission_width_at_300_K_eV": 0.46}}}, "DD-RSH-CAM": {"method": {"name": "DD-RSH-CAM supercell at one k-point, with the atoms relaxed from where r²SCAN left them after a search in PBEsol, and also from where the other hybrid did, and corrected for its size, with r²SCAN's changes of energy in a larger supercell of 144 atoms", "program": "Our DFT code, after the semilocal runs in VASP 6.6.1, with our own scripts for the search, the relaxations and the size correction", "known_error": "As it's run here, against 42 measured levels of 3d metals on a site (19 in Si or Ge), this method was 0.23 eV off on average, or 19% of the gap (89% at worst), where guessing mid-gap is 24% off. Any that it didn't find in the gap (7) count as at its edge. That missed our pass mark, since it often mistook the change from one guest to another. It gave no value for 3 more. As it's run here, 27 levels of 3d metals were 0.44 eV from measured ones on average, or 51% of their mean depth. We count that as a miss. Any that it didn't find in the gap (7) count as at its edge. It gave no value for 3 more, which may be the harder ones. The tests of the method as it's run here weren't blind: the calculation, and our rules for which values count, were refined after results on those cases had been seen, though nothing was fitted to them."}, "values": {"host_band_gap_eV": 2.44, "stable_charges": [1, 0, -1, -2], "transition_levels": [{"charges": "+1/0", "above_valence_band_eV": 0.85, "below_conduction_band_eV": 1.59}, {"charges": "0/-1", "above_valence_band_eV": 1.07, "below_conduction_band_eV": 1.37}, {"charges": "-1/-2", "above_valence_band_eV": 1.96, "below_conduction_band_eV": 0.49}], "capture_of_a_carrier": {"charge_before": 1, "captures": "electron", "zero_phonon_line_eV": 1.59, "relaxation_energy_eV": 0.29, "mean_phonon_energy_meV": 81, "huang_rhys_factor": 3.6, "classical_barrier_to_nonradiative_capture_eV": 1.45, "emission_peak_if_radiative_eV": 1.3, "emission_width_at_300_K_eV": 0.38}}}}, "agreement": "The functionals r²SCAN, HSE06 and DD-RSH-CAM agree that this defect can turn positive (a donor level) or negative (an acceptor level), but not on its charges: in r²SCAN it is stable at a charge of +1, 0 and −1; in HSE06 and DD-RSH-CAM at +1, 0, −1 and −2. A level counts here however deep it is, and needn't dope the crystal. Of the levels that can be compared, (0/−1) differs most: r²SCAN, HSE06 and DD-RSH-CAM put it 82%, 57% and 44% of the way up their gaps, and differ by 38% of the gap. These results aren't independent: the hybrids start from r²SCAN's structures and spins, or from each other's, and try no other charge, and r²SCAN takes HSE06's band edges. At a charge of −1 their spins differ, with a net moment of 2 μB in r²SCAN, 4 μB in HSE06 and 4 μB in DD-RSH-CAM.", "formation_energy_from_the_elements_in_mid_gap": {"about": "The guest comes from its element at 0 K, and any atom that it replaces returns to its own, so no compound limits their chemical potentials. The Fermi level is in the middle of HSE06's gap, and each method has its own lowest charge there. The elements have r²SCAN's structures and magnetic orders in each method, but for weak moments and moves worth under 0.05 eV, and any change that r²SCAN found in a larger supercell is added in each. Unless it's noted otherwise, the r²SCAN and rev-vdW-DF2 values are VASP's, shifted by our DFT code's difference from it on single points in r²SCAN. The HSE06 value comes from the same code and supercells as its levels, with no dispersion forces. The rev-vdW-DF2 value comes from single points in VASP on r²SCAN's structures and spins, at each charge within 0.5 eV of the lowest in r²SCAN. HSE06's and rev-vdW-DF2's formation energies haven't been checked against measurements. The charge in mid-gap is +1 in r²SCAN, 0 in HSE06, +1 in rev-vdW-DF2. HSE06's value rests on elemental Co, and a hybrid is poorly suited to a magnetic metal.", "r²SCAN": {"program": "VASP, shifted towards our DFT code", "charge": 1, "energy_eV": 3.7}, "HSE06": {"program": "our DFT code", "charge": 0, "energy_eV": 4.15, "by_charge_with_fermi_level_at_valence_band_top_eV": {"+1": 3.15, "0": 4.15, "−1": 5.43, "−2": 7.37}}, "rev-vdW-DF2": {"program": "VASP, shifted towards our DFT code", "charge": 1, "energy_eV": 3.5}, "agreement": {"on_the_sign": "they agree", "spread_eV": 0.65, "spread_as_percent_of_the_mean_size": 17}}, "explaining_quantities": {"about": "These are for the first supercell, and the charges that came out stable, except those whose energy is only an estimate. Each functional relaxes from the last one's structure, and stops once it's predicted to gain under 8 meV more (16 in r²SCAN, after its first step), so distances may be a few hundredths of an Å off its own minimum, or still the last one's. One k-point can split bonds that should be equal, by as much as 6% for a soft centre in a narrow gap, and so a splitting of that size doesn't show a real distortion. A guest's move off its site may be false too. Orbitals are Kohn–Sham ones at the supercell's one k-point, which misses the band edges, and count from that functional's own valence-band top with no correction for the cell's charge, so they aren't transition levels. The nearest atoms needn't all be bonded.", "host_band_edges_on_r²SCAN's_structure_with_the_mean_potentials_aligned": {"r²SCAN": {"valence_band_top_eV": 0.0, "conduction_band_bottom_eV": 1.72}, "HSE06": {"valence_band_top_eV": -0.49, "conduction_band_bottom_eV": 1.74}}, "host_static_permittivity_in_r²SCAN_principal_values": [9.9, 9.9, 9.9], "r²SCAN": {"moments_and_shares": "within VASP's atomic spheres", "nearest_atoms_of_the_replaced_atom_Å": {"C": [1.89, 1.89, 1.89, 1.89]}, "by_charge": {"+1": {"no_atom_moved_in_this_functional": true, "nearest_atoms_Å": {"C": [1.87, 1.87, 1.87, 1.88]}, "guest_off_its_site_Å": 0.01, "largest_move_of_a_host_atom_Å": 0.03, "the_cell's_moment_μB": 0, "highest_filled_orbital": {"eV": -0.28, "percent_on_the_guest": 13}, "lowest_empty_orbital": {"eV": 1.24, "percent_on_the_guest": 59}}, "0": {"nearest_atoms_Å": {"C": [1.91, 1.92, 1.92, 1.92]}, "guest_off_its_site_Å": 0.03, "largest_move_of_a_host_atom_Å": 0.07, "the_cell's_moment_μB": 1, "moment_on_the_guest_μB": 0.78, "highest_filled_orbital": {"eV": 0.87, "percent_on_the_guest": 51}, "lowest_empty_orbital": {"eV": 1.36, "percent_on_the_guest": 56}}, "-1": {"is_settled": false, "nearest_atoms_Å": {"C": [1.95, 1.96, 1.96, 1.96]}, "guest_off_its_site_Å": 0.0, "largest_move_of_a_host_atom_Å": 0.09, "the_cell's_moment_μB": 2, "moment_on_the_guest_μB": 1.53, "highest_filled_orbital": {"eV": 1.06, "percent_on_the_guest": 49}, "lowest_empty_orbital": {"eV": 1.44, "percent_on_the_guest": 52}}}}, "HSE06": {"moments_and_shares": "Hirshfeld's and Voronoi's, in our DFT code", "nearest_atoms_of_the_replaced_atom_Å": {"C": [1.89, 1.89, 1.89, 1.89]}, "by_charge": {"+1": {"nearest_atoms_Å": {"C": [1.87, 1.87, 1.87, 1.88]}, "guest_off_its_site_Å": 0.01, "largest_move_of_a_host_atom_Å": 0.03, "the_cell's_moment_μB": 0, "highest_filled_orbital": {"eV": -0.31, "percent_on_the_guest": 2}, "lowest_empty_orbital": {"eV": 1.97, "percent_on_the_guest": 36}}, "0": {"nearest_atoms_Å": {"C": [1.92, 1.92, 1.93, 1.93]}, "guest_off_its_site_Å": 0.03, "largest_move_of_a_host_atom_Å": 0.07, "the_cell's_moment_μB": 1, "moment_on_the_guest_μB": 1.32, "highest_filled_orbital": {"eV": 0.55, "percent_on_the_guest": 20}, "lowest_empty_orbital": {"eV": 1.77, "percent_on_the_guest": 27}}, "-1": {"nearest_atoms_Å": {"C": [1.99, 1.99, 1.99, 1.99]}, "guest_off_its_site_Å": 0.0, "largest_move_of_a_host_atom_Å": 0.11, "the_cell's_moment_μB": 4, "moment_on_the_guest_μB": 2.79, "highest_filled_orbital": {"eV": 0.46, "percent_on_the_guest": 12}, "lowest_empty_orbital": {"eV": 2.64, "percent_on_the_guest": 35}}, "-2": {"nearest_atoms_Å": {"C": [2.02, 2.02, 2.02, 2.03]}, "guest_off_its_site_Å": 0.0, "largest_move_of_a_host_atom_Å": 0.14, "the_cell's_moment_μB": 3, "moment_on_the_guest_μB": 2.39, "highest_filled_orbital": {"eV": 0.97, "percent_on_the_guest": 18}, "lowest_empty_orbital": {"eV": 3.06, "percent_on_the_guest": 5}}}}, "DD-RSH-CAM": {"moments_and_shares": "Hirshfeld's and Voronoi's, in our DFT code", "nearest_atoms_of_the_replaced_atom_Å": {"C": [1.89, 1.89, 1.89, 1.89]}, "by_charge": {"+1": {"nearest_atoms_Å": {"C": [2.02, 2.02, 2.02, 2.02]}, "guest_off_its_site_Å": 0.0, "largest_move_of_a_host_atom_Å": 0.14, "the_cell's_moment_μB": 0, "moment_on_the_guest_μB": 2.15, "highest_filled_orbital": {"eV": -0.26, "percent_on_the_guest": 1}, "lowest_empty_orbital": {"eV": 1.49, "percent_on_the_guest": 13}}, "0": {"nearest_atoms_Å": {"C": [1.99, 2.0, 2.05, 2.06]}, "guest_off_its_site_Å": 0.03, "largest_move_of_a_host_atom_Å": 0.15, "the_cell's_moment_μB": 1, "moment_on_the_guest_μB": 2.31, "highest_filled_orbital": {"eV": 0.41, "percent_on_the_guest": 12}, "lowest_empty_orbital": {"eV": 1.58, "percent_on_the_guest": 13}}, "-1": {"nearest_atoms_Å": {"C": [2.0, 2.0, 2.0, 2.0]}, "guest_off_its_site_Å": 0.0, "largest_move_of_a_host_atom_Å": 0.12, "the_cell's_moment_μB": 4, "moment_on_the_guest_μB": 3.12, "highest_filled_orbital": {"eV": 0.28, "percent_on_the_guest": 7}, "lowest_empty_orbital": {"eV": 2.82, "percent_on_the_guest": 35}}, "-2": {"nearest_atoms_Å": {"C": [2.05, 2.05, 2.05, 2.05]}, "guest_off_its_site_Å": 0.0, "largest_move_of_a_host_atom_Å": 0.17, "the_cell's_moment_μB": 3, "moment_on_the_guest_μB": 2.65, "highest_filled_orbital": {"eV": 0.77, "percent_on_the_guest": 11}, "lowest_empty_orbital": {"eV": 3.32, "percent_on_the_guest": 2}}}}}, "structure": {"host": {"relaxed_in": "r²SCAN", "relaxed_by": "our DFT code", "cell": {"a": 4.357}, "sites": [["Si", "4a", 0, 0, 0], ["C", "4c", 0.25, 0.25, 0.25]], "starting_structure": "a measured one from the Crystallography Open Database"}, "defect_in_r²SCAN": {"supercell_vectors_Å": [[0.0, -4.357, 8.713], [8.713, 0.0, 4.357], [-4.357, 8.713, 0.0]], "the_16_nearest_atoms_from_the_guest_by_charge_Å": {"+1": [["C", -1.08, -1.09, 1.07], ["C", 1.07, -1.09, -1.08], ["C", -1.09, 1.07, -1.08], ["C", 1.09, 1.08, 1.09], ["Si", 2.18, 2.17, -0.02], ["Si", -0.03, 2.17, 2.18], ["Si", -2.18, 2.17, 0.03], ["Si", 0.02, 2.17, -2.18], ["Si", 2.18, 0.02, -2.18], ["Si", -2.18, 0.01, 2.18], ["Si", 2.18, -0.03, 2.18], ["Si", -2.18, -0.04, -2.18], ["Si", 2.18, -2.19, 0.03], ["Si", 0.02, -2.19, 2.18], ["Si", -2.18, -2.2, -0.03], ["Si", -0.03, -2.2, -2.18]], "0": [["C", -1.15, -1.05, 1.11], ["C", 1.15, -1.06, -1.11], ["C", 1.11, 1.12, 1.09], ["C", -1.12, 1.13, -1.08], ["Si", 0.0, -2.14, -2.17], ["Si", 0.0, -2.14, 2.17], ["Si", -2.19, -2.14, 0.0], ["Si", 2.19, -2.14, 0.0], ["Si", 2.18, 0.01, 2.17], ["Si", -2.19, 0.01, -2.17], ["Si", 0.01, 2.2, -2.17], ["Si", -0.02, 2.2, 2.17], ["Si", 2.19, 2.2, -0.01], ["Si", 2.2, 0.03, -2.19], ["Si", -2.2, 0.04, 2.19], ["Si", -2.2, 2.2, 0.02]], "-1, not settled": [["C", 1.15, 1.15, 1.09], ["C", 1.16, -1.14, -1.1], ["C", -1.14, 1.16, -1.1], ["C", -1.15, -1.14, 1.11], ["Si", -2.17, 0.01, -2.15], ["Si", 0.01, -2.17, -2.15], ["Si", 2.18, 0.0, 2.16], ["Si", 0.01, 2.18, 2.15], ["Si", -2.18, -0.01, 2.16], ["Si", -0.01, -2.18, 2.16], ["Si", 2.18, -0.01, -2.16], ["Si", 0.0, 2.18, -2.16], ["Si", -2.19, -2.18, 0.01], ["Si", 2.19, -2.19, 0.0], ["Si", 2.19, 2.19, -0.01], ["Si", -2.19, 2.2, 0.0]]}}}, "notes": {"on all the methods": ["Charges from +1 to −3 were calculated, in a supercell of 72 atoms whose images lie 9.7 Å apart. There, at one mean-value k-point, away from Γ, VASP relaxed 40 defect structures with PBEsol, and then, with r²SCAN, the best at each charge that the defect held. A relaxation stops, often at its first step in the second functional, once it is predicted to gain under 4 meV more in the first or 8 meV in the second (16 after its first step), and that gain is counted. One that runs out of steps may have up to 50 meV left. The size correction (after Kumagai and Oba) uses a static permittivity of 9.9. Of the structures in PBEsol, 16 began from random distortions, at charges of +1, 0, −1 and −2. Where PBEsol left other forms near the best there, the lowest few were relaxed in r²SCAN too. That stage found no clearly lower state that is counted.", "Only the nearest neighbours are listed, so longer bonds may be left out.", "Every value leaves out spin–orbit coupling, which in r²SCAN hardly changes the host's gap.", "The host was relaxed with its symmetry kept. On a coarser k-mesh that both codes took, VASP's gap with the supercell's PAW files differs from our DFT code's in HSE06 by +0.004 eV (+0.2%), and in DD-RSH-CAM by +0.025 eV (+1.0%).", "DD-RSH-CAM's share of exact exchange comes from the electronic permittivity in r²SCAN, and wasn't made self-consistent. Fitted to the screening in the random-phase approximation on r²SCAN's bands, its inverse range is 1.45 Å⁻¹.", "The search can still miss a lower structure. In 91 settled defects of a random sample, twelve further random starting structures at each charge that they held lowered the least energy at some Fermi level by over 0.1 eV in 11, in r²SCAN's first supercell. The median of those falls was 0.4 eV (17% of the gap), and the largest 1.9 eV. Counting unstable charges too, 27 of 424 states fell by over 0.1 eV. This record's values include no such further random structures.", "To scale any error here, 0.1 eV is 4.5% of this crystal's gap in HSE06. The tests and other runs of ours that the methods' notes cite mostly used earlier builds of the programs."], "on r²SCAN": ["Aligned by the mean electrostatic potential, HSE06's valence-band top lies 0.49 eV below r²SCAN's, and its conduction-band bottom 0.01 eV above r²SCAN's, whose gap is 1.72 eV with the supercell's settings. Unless it is said below, a deep level stays put while those edges move, so its depth changes by that edge's shift.", "With r²SCAN, VASP also relaxed the states that are stable or nearly so in a larger supercell, of 144 atoms whose images lie 12.7 Å apart, and corrected them likewise. That changed their energies by −0.08 eV at +1, +0.01 eV at 0, 0.00 eV at −1 and −0.04 eV at −2. The results include those changes, while the structures and the relaxation that follows a capture are the first cell's. Any other charge takes the change of the nearest one that was repeated. Counting from the valence-band top, the first cell alone gave (+1/0) at 1.32 eV; (0/−1) at 1.85 eV.", "At a charge of −1, with two unpaired electrons and 89% of the atoms' spin on one Co, it has 4 C at 1.96 Å, where Si had 4 C at 1.89 Å. At a charge of 0, with one unpaired electron and 80% of the atoms' spin on one Co, it has 4 C at 1.92 Å, where Si had 4 C at 1.89 Å. At a charge of +1, it has 4 C at 1.87 Å, where Si had 4 C at 1.89 Å.", "At a charge of 0 the defect can capture a hole from the valence-band top, which frees 1.41 eV. The atoms then move, by 0.8 amu^½ Å in mass-weighted distance, and give 0.29 eV to phonons, so the emission peaks at 1.13 eV. Of that relaxation, 0.09 eV is the correction for the cell's size, mostly for the ions' polarisation beyond it. The motion and its forces are only those within the cell. By the forces that set off that motion, the phonons' mean energy is 79 meV, and so the Huang–Rhys factor is 3.6. That makes the band 0.35 eV wide at half its height in the cold, and 0.37 eV at 300 K. The two states' parabolas cross 1.1 eV up, which is the classical barrier to capture without light. Any error in HSE06's gap passes into these energies. Stiff modes rule the phonons' mean energy, so the Huang–Rhys factor is a lower bound. This isn't the light of a transition within Co's own d or f shells, which wasn't calculated. In our tests of an earlier version of this method in GaN, emission peaks were 0.15 to 0.9 eV too low, or 4 to 26% of its gap.", "Where Co has a partly filled d or f shell, its levels are less sure, since r²SCAN misplaces such a shell. The spin isn't settled, since in the first supercell, with four unpaired electrons the charge of −1 lies only about 0.10 eV higher than with two.", "With the Fermi level at the valence-band top, the formation energy is 11.70 eV at a charge of −3. By these runs that charge is never stable, and in a larger cell the defect may not keep it.", "The chemical potentials rest on energies at 0 K in r²SCAN, by our DFT code, of the elements, the host and any competing phases, each relaxed within its symmetry and searched for lower magnetic states in small cells. Those phases were picked from lists of known and predicted crystals by earlier calculations and learned potentials' estimates, so one may have been missed. Unmeasured cells that seem to be only the host with a little of the guest weren't counted."], "on HSE06": ["Our DFT code then relaxed the perfect cell and seven of the defect's structures in HSE06, on the same lattice. The perfect cell's atoms hardly moved. The valence-band top is the perfect cell's highest level, moved by HSE06's step from its k-point to the true top, and the gap of 2.2 eV is HSE06's by our DFT code.", "At each structure's end our DFT code searched for a lower electronic state, with the net spin free. The atoms were held in that search, so it can miss a state that is lower only once they have moved. For the states that count it found none more than 0.03 eV lower.", "At a charge of +1 the defect was also relaxed from the structure and spin that it has in DD-RSH-CAM, which gave no clearly lower state that it holds tightly.", "With r²SCAN, VASP also relaxed the states that are stable or nearly so in a larger supercell, of 144 atoms whose images lie 12.7 Å apart, and corrected them likewise. That changed their energies by −0.08 eV at +1, +0.01 eV at 0, 0.00 eV at −1 and −0.04 eV at −2. HSE06 wasn't run in that cell, and its energies at those charges are given the same changes. Any other charge takes the change of the nearest one that was repeated.", "As the Fermi level rises through the gap, the defect's charge goes from +1 to 0, then −1, then −2. (+1/0) lies 1.00 eV above the valence-band top and 1.23 eV below the conduction-band bottom. (0/−1) lies 1.28 eV above the valence-band top and 0.94 eV below the conduction-band bottom. (−1/−2) lies 1.94 eV above the valence-band top and 0.29 eV below the conduction-band bottom.", "Counting from the valence-band top, the study from r²SCAN's energies, in the same gap, has (+1/0) at 1.41 eV; (0/−1) at 1.84 eV.", "At a charge of −1, with four unpaired electrons and 70% of the atoms' spin on one Co, it has 4 C at 1.99 Å, where Si had 4 C at 1.89 Å. At a charge of 0, with one unpaired electron and 74% of the atoms' spin on one Co, it has 4 C at 1.93 Å, where Si had 4 C at 1.89 Å. At a charge of −2, with three unpaired electrons and 79% of the atoms' spin on one Co, it has 4 C at 2.02 Å, where Si had 4 C at 1.89 Å. At a charge of +1, it has 4 C at 1.87 Å, where Si had 4 C at 1.89 Å.", "In HSE06 some of the charge is in a band at a charge of −3, so that state is left out.", "The defect's own relaxation in HSE06 gained 0.00 eV at +1, 0.01 eV at 0, 0.01 eV at −1 and 0.02 eV at −2.", "At a charge of +1 the defect can capture an electron from the conduction-band bottom, which frees 1.23 eV. The atoms then move, by 0.8 amu^½ Å in mass-weighted distance, and give 0.41 eV to phonons, so the emission peaks at 0.82 eV. Of that relaxation, 0.11 eV is the correction for the cell's size, mostly for the ions' polarisation beyond it. The motion and its forces are only those within the cell. By the forces that set off that motion, the phonons' mean energy is 85 meV, and so the Huang–Rhys factor is 4.8. That makes the band 0.44 eV wide at half its height in the cold, and 0.46 eV at 300 K. The two states' parabolas cross 0.41 eV up, which is the classical barrier to capture without light. Any error in HSE06's gap passes into these energies. Stiff modes rule the phonons' mean energy, so the Huang–Rhys factor is a lower bound. This isn't the light of a transition within Co's own d or f shells, which wasn't calculated. This hybrid's light, as it's calculated here, wasn't checked against measurement.", "Where Co has a partly filled d or f shell, its levels are less sure, since its starting structures and spins come from semilocal functionals, and a hybrid too can misplace such a shell. That near the conduction-band bottom, and at so high a charge, (−1/−2) may not lie in the gap at all, given the error of the correction for the cell's size."], "on DD-RSH-CAM": ["Our DFT code then relaxed the perfect cell and seven of the defect's structures in DD-RSH-CAM, on the same lattice. The perfect cell's atoms hardly moved. The valence-band top is the perfect cell's highest level, moved by DD-RSH-CAM's step from its k-point to the true top, and the gap of 2.4 eV is DD-RSH-CAM's by our DFT code. DD-RSH-CAM's share of exact exchange falls from 100% at short range to 15% at long range, which is the inverse of the crystal's electronic permittivity, and is half way between at 0.3 Å.", "At each structure's end our DFT code searched for a lower electronic state, with the net spin free. The atoms were held in that search, so it can miss a state that is lower only once they have moved. At a charge of +1 the state that counts is that search's, with opposed moments and no net spin, and lies 1.32 eV below the state with no net spin from which the search began, which is part of its gain on relaxing.", "At a charge of +1 the defect was also relaxed from the structure and spin that it has in HSE06, which gave no clearly lower state that it holds tightly.", "With r²SCAN, VASP also relaxed the states that are stable or nearly so in a larger supercell, of 144 atoms whose images lie 12.7 Å apart, and corrected them likewise. That changed their energies by −0.08 eV at +1, +0.01 eV at 0, 0.00 eV at −1 and −0.04 eV at −2. DD-RSH-CAM wasn't run in that cell, and its energies at those charges are given the same changes. Any other charge takes the change of the nearest one that was repeated.", "As the Fermi level rises through the gap, the defect's charge goes from +1 to 0, then −1, then −2. (+1/0) lies 0.85 eV above the valence-band top and 1.59 eV below the conduction-band bottom. (0/−1) lies 1.07 eV above the valence-band top and 1.37 eV below the conduction-band bottom. (−1/−2) lies 1.96 eV above the valence-band top and 0.49 eV below the conduction-band bottom.", "Counting from the valence-band top, the study from r²SCAN's energies, in HSE06's gap of 2.2 eV, has (+1/0) at 1.41 eV; (0/−1) at 1.84 eV. That puts (+1/0) 0.81 eV and (0/−1) 0.39 eV below HSE06's conduction-band bottom.", "At a charge of −1, with four unpaired electrons and 78% of the atoms' spin on one Co, it has 4 C at 2.00 Å, where Si had 4 C at 1.89 Å. At a charge of 0, with one unpaired electron and 63% of the atoms' spin on one Co, it has 4 C at 1.99 to 2.06 Å, where Si had 4 C at 1.89 Å. At a charge of −2, with three unpaired electrons and 89% of the atoms' spin on one Co, it has 4 C at 2.05 Å, where Si had 4 C at 1.89 Å. At a charge of +1, it has 4 C at 2.02 Å, where Si had 4 C at 1.89 Å.", "In DD-RSH-CAM some of the charge is in a band at a charge of −3, so that state is left out.", "The defect's own relaxation in DD-RSH-CAM gained 1.33 eV at +1, 0.33 eV at 0, 0.03 eV at −1 and 0.07 eV at −2.", "At a charge of +1 the defect can capture an electron from the conduction-band bottom, which frees 1.59 eV. The atoms then move, by 0.7 amu^½ Å in mass-weighted distance, and give 0.29 eV to phonons, so the emission peaks at 1.30 eV. Of that relaxation, 0.11 eV is the correction for the cell's size, mostly for the ions' polarisation beyond it. The motion and its forces are only those within the cell. By the forces that set off that motion, the phonons' mean energy is 81 meV, and so the Huang–Rhys factor is 3.6. That makes the band 0.36 eV wide at half its height in the cold, and 0.38 eV at 300 K. The two states' parabolas cross 1.4 eV up, which is the classical barrier to capture without light. Any error in DD-RSH-CAM's gap passes into these energies. Stiff modes rule the phonons' mean energy, so the Huang–Rhys factor is a lower bound. This isn't the light of a transition within Co's own d or f shells, which wasn't calculated. This hybrid's light, as it's calculated here, wasn't checked against measurement.", "Where Co has a partly filled d or f shell, its levels are less sure, since its starting structures and spins come from semilocal functionals, and a hybrid too can misplace such a shell.", "The charge 0 is stable by only 0.11 eV, which is within this method's error, so it may not be stable at all.", "The search can miss holes that are trapped on separate anions, and the hybrid was given a further start for them only where its notes say so, on one choice of atoms. So a state with several holes may lie lower than any here, by some tenths of an eV or more, which would move or add levels on the valence band's side."]}, "run_times": ["HSE06 single point, with a search for lower states, in our DFT code (72 atoms): 85 s on 8 vCPUs (AMD EPYC).", "HSE06 relaxation, with a search for lower states, in our DFT code (72 atoms): 34 s on 8 vCPUs (AMD EPYC).", "HSE06 band edges of the host in our DFT code (2 atoms): 5 s on 16 vCPUs (AMD EPYC).", "HSE06 relaxation, with a search for lower states, in our DFT code, 7 runs (72 atoms): 15 to 41 s each on one H200.", "DD-RSH-CAM single point, with a search for lower states, in our DFT code (72 atoms): 107 s on 8 vCPUs (AMD EPYC).", "DD-RSH-CAM relaxation, with a search for lower states, in our DFT code (72 atoms): 48 s on 8 vCPUs (AMD EPYC).", "DD-RSH-CAM band edges of the host in our DFT code (2 atoms): 7 s on 16 vCPUs (AMD EPYC).", "DD-RSH-CAM relaxation, with a search for lower states, in our DFT code, 7 runs (72 atoms): 41 to 72 s each on one H200.", "HSE06 single point, with a search for lower states, in our DFT code (72 atoms): 21 s on one H200.", "DD-RSH-CAM single point, with a search for lower states, in our DFT code (72 atoms): 28 s on one H200.", "HSE06 single point of a reference in our DFT code, 2 runs (2 atoms): 7 to 239 s each on 8 vCPUs (AMD EPYC).", "r²SCAN single point, with a search for lower states, in our DFT code, 4 runs (72 atoms): 25 to 121 s each on 8 vCPUs (AMD EPYC, Intel Xeon).", "r²SCAN single point of a reference in our DFT code, 2 runs (2 atoms): 3 to 28 s each on 8 vCPUs (AMD EPYC).", "G₀W₀ of the host in our DFT code (2 atoms): 9 s on 16 vCPUs (Intel Xeon).", "G₀W₀ of a doped supercell in our DFT code (72 atoms): 22 s on 16 vCPUs (AMD EPYC)."]}